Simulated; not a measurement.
{"formula": "Mg5Si2O8F2", "space_group": "P2_1/c", "property": "lattice thermal conductivity", "of": {"temperature_K": 300}, "method": {"name": "the phonons' Boltzmann equation with three-phonon, four-phonon and isotope scattering, and wave-like tunnelling between branches, on forces from r²SCAN", "program": "The DFT code, phono3py 4.13 and FourPhonon 1.3, with our own scripts for the force constants", "known_error": "In our test of r²SCAN near 300 K on 44 crystals that are bonded in three dimensions, it lay typically 13% above single crystals' measured values and 50% above polycrystals', and one in ten was off by a factor of 2."}, "notes": ["The conductivity is a mean over directions, for the perfect lattice as it is at 0 K, whether or not that survives to this temperature.", "The force constants were fitted to the forces in 70 randomly displaced supercells, with Born charges found by perturbation theory with r²SCAN.", "The strongest bonds set the cubic forces' share, which says little of a loosely held atom.", "The carriers' medians are weighted by the heat that each mode carries, and that of the free path needn't be the product of the other two. These medians follow whichever modes still carry the heat, so more scattering can raise them.", "Branches are counted from the lowest at each wavevector.", "The phonons' mesh has 135 wavevectors, and a listed mode's share of the heat is that of all its equivalent wavevectors together. The modes nearest Γ also stand for the longer waves that the mesh misses, so their shares, and those of the lowest frequencies, depend on the mesh.", "Tunnelling between branches is in the conductivity, and is left out of the shares of the heat and of the medians.", "The grains' walls are taken to scatter every phonon. The values by axis within one grain have the bulk crystal's tunnelling.", "An element's sites are numbered in the order in which the structure lists them.", "Wavevectors q are in the reciprocal axes of the conventional cell.", "The remaining notes are on the crystal's structure and ground state.", "The gap in r²SCAN is typically 20 to 30% too narrow, by our tests."], "structure": {"cell": {"a": 7.784, "b": 4.726, "c": 10.232, "beta": 109.22}, "sites": [["Mg", "2a", 0, 0, 0], ["Mg", "4e", 0.1983, 0.0077, 0.3282], ["Mg", "4e", 0.4202, 0.0077, 0.1128], ["Si", "4e", 0.2041, 0.5768, 0.1443], ["O", "4e", 0.026, 0.725, 0.1678], ["O", "4e", 0.2066, 0.2353, 0.1453], ["O", "4e", 0.2079, 0.7218, 0.9991], ["O", "4e", 0.3762, 0.731, 0.2604], ["F", "4e", 0.3944, 0.2235, 0.9399]], "relaxed_in": "r²SCAN", "starting_structure": "a measured one from the Crystallography Open Database"}, "values": {"conductivity_W_per_m_K": 9.2, "conductivity_by_axis_W_per_m_K": {"a": 8.3, "b": 11, "c": 7.8}, "principal_conductivities_W_per_m_K": [7.7, 8.7, 11], "isotopically_pure_conductivity_W_per_m_K": 9.3, "conductivity_in_100_nm_grains_W_per_m_K": 6.3, "conductivity_by_axis_within_one_100_nm_grain_W_per_m_K": {"a": 5.7, "b": 7.5, "c": 5.5}, "frequency_below_which_heat_is_carried_in_100_nm_grains_cm-1": {"50%": 117, "90%": 244}, "percent_of_heat_by_the_lowest_three_branches_in_100_nm_grains": 59, "lattice_thermal_diffusivity_mm2_per_s": 3.3, "isochoric_heat_capacity_MJ_per_m3_K": 2.76, "heat_carriers": {"median_free_path_nm": 37, "median_speed_km_per_s": 4.5, "median_lifetime_ps": 7.9, "percent_of_heat_capacity_that_carries_half_the_heat": 0.8}, "frequency_below_which_heat_is_carried_cm-1": {"50%": 96, "90%": 205}, "percent_of_heat_by_frequency_cm-1": {"0 to 100": 53, "100 to 150": 25, "150 to 200": 11, "200 to 250": 4, "250 to 300": 2, "over 300": 4}, "percent_of_heat_by_branch": {"1": 20, "2": 28, "3": 22, "4": 5, "5": 4, "6": 3, "7 to 102": 17}, "modes_that_carry_the_most_heat": [{"branch": 3, "at": "q = (0, 1/9, 0)", "equivalent_wavevectors": 2, "frequency_cm-1": 74, "speed_km_per_s": 9.2, "lifetime_ps": 25, "percent_of_heat": 5.9}, {"branch": 2, "at": "q = (1/5, 1/9, 0)", "equivalent_wavevectors": 4, "frequency_cm-1": 62, "speed_km_per_s": 5.0, "lifetime_ps": 37, "percent_of_heat": 5.6}, {"branch": 2, "at": "q = (0, 1/9, 1/3)", "equivalent_wavevectors": 4, "frequency_cm-1": 71, "speed_km_per_s": 4.9, "lifetime_ps": 21, "percent_of_heat": 3.4}, {"branch": 3, "at": "q = (1/5, 0, 0)", "equivalent_wavevectors": 2, "frequency_cm-1": 74, "speed_km_per_s": 8.0, "lifetime_ps": 14, "percent_of_heat": 3.2}, {"branch": 2, "at": "q = (1/5, 1/9, −1/3)", "equivalent_wavevectors": 4, "frequency_cm-1": 74, "speed_km_per_s": 4.8, "lifetime_ps": 19, "percent_of_heat": 3.0}, {"branch": 3, "at": "q = (1/5, 1/9, 0)", "equivalent_wavevectors": 4, "frequency_cm-1": 102, "speed_km_per_s": 8.1, "lifetime_ps": 6.3, "percent_of_heat": 2.4}, {"branch": 3, "at": "q = (0, 0, 1/3)", "equivalent_wavevectors": 2, "frequency_cm-1": 91, "speed_km_per_s": 7.5, "lifetime_ps": 9.0, "percent_of_heat": 2.3}, {"branch": 3, "at": "q = (1/5, 0, −1/3)", "equivalent_wavevectors": 2, "frequency_cm-1": 96, "speed_km_per_s": 7.5, "lifetime_ps": 8.9, "percent_of_heat": 2.1}], "heat_capacity_weighted_anharmonic_linewidth_percent_of_frequency": 1.3, "cubic_forces_at_classical_thermal_displacements_percent_of_harmonic": 14, "four_phonon_percent_of_heat_carrying_phonons_scattering": 4, "tunnelling_percent_of_conductivity": 7}, "ground_state": {"method": "r²SCAN", "program": "dft", "energy_above_hull_meV_per_atom": 0, "magnetic_order": "none"}, "notes_on_the_results": {"notes": ["The direction of the lowest principal value lies 18° from c.", "The conductivity would be 4% higher without four-phonon scattering, and unchanged in the relaxation-time approximation.", "Our own correction for the longest sound waves, which phono3py's mesh samples poorly, gives 17% of the conductivity.", "Tunnelling isn't calculated again for the mean values without four-phonon scattering, with one isotope of each element and in grains, but is held at 0.66 W/(m K).", "By the fitted force constants, the lowest optical mode at Γ is 153 cm⁻¹, moving the atoms mostly along a, with 39% of its kinetic energy on Mg (16% on Mg1 and 12% on Mg3), 28% on F and 24% on O (12% on O3); and the lowest mode of the waves that double the cell, at q = (0, 0, 1/2), is 80 cm⁻¹, with 38% of its kinetic energy on Mg (17% on Mg3 and 15% on Mg2), 35% on O, 16% on Si and 10% on F.", "A separate calculation of its harmonic spectrum, by frozen waves, found no imaginary mode at its own wavevectors."]}, "run_times": {"this_property": ["Drawing of randomly displaced supercells: 4 s on 4 vCPUs (AMD EPYC).", "r²SCAN single point, 74 runs: from 9 s (102 atoms, 4 k-points) to 1.7 min (170 atoms, 4 k-points) on 16 vCPUs, summing to 27 min.", "r²SCAN DFPT permittivity and Born charges with their ground state (34 atoms, 32 k-points, further k-points of its own for the field's response): 28 s on 16 vCPUs (AMD EPYC).", "phono3py and FourPhonon, phonon Boltzmann transport with three-phonon scattering and randomly sampled four-phonon processes, after a fit of force constants to given forces (34 atoms, 135 three-phonon q-points): 15 min on 16 vCPUs (AMD EPYC).", "Together these used 11 vCPU-hours."]}}